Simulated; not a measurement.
{"formula": "SiP2", "space_group": "Pa-3", "property": "Seebeck coefficient against doping and temperature", "of": {"carriers": "holes"}, "method": {"name": "Boltzmann equation at a constant relaxation time, on HSE06's bands with spin–orbit coupling, as our own script fitted them to its levels and r²SCAN's", "program": "The DFT code and BoltzTraP2 26.3.1", "known_error": "In our tests on five undoped semimetals at 300 K, it had the wrong sign in two, and missed the measured coefficients by 8 to 79 μV/K, while it gave another, Fe₂VAl, a false gap of about 1 eV. In later tests with the DFT code on ScAs and WSi₂, whose bands overlap by over 1 eV, it had the right signs, and missed their small coefficients by up to 7 μV/K. Our only test on a doped crystal whose bands overlap by over 0.1 eV in r²SCAN was Cu₃SbSe₄, which is really a semiconductor, and there it missed measured coefficients by up to 370 μV/K."}, "notes": ["BoltzTraP2 interpolated the bands from 583 k-points that symmetry leaves distinct, and misses further points near the edges by about 2 meV.", "Each mass is that of one parabolic band with as many holes and the same conductivity or Seebeck coefficient. Those are of the holes alone, and count the undoped crystal's own among them.", "While one sign of carrier conducts, the coefficient depends on how the relaxation time changes with energy, and not on its length. The second set of values has scattering in proportion to the density of states, which in doped crystals missed measurements by more, nearly always falling short, and sometimes had the wrong sign. Among undoped semimetals it had the measured sign in CoSi, NbP, NbAs, TaAs and ScAs, but on r²SCAN's bands not in Fe₂VAl.", "Doping only moves the Fermi level in the static crystal's bands, which is crude at 10²¹ per cm³. Phonon drag and polarons are left out, and whether the crystal can be so doped or so heated isn't calculated.", "The remaining notes are on the crystal's structure and ground state.", "A real form can lie above another if it is made at high pressure or temperature. DFT can also misrank two forms, as r²SCAN puts rutile above anatase, and hcp Co above bcc."], "caution": "Some of these results are doubtful; see the notes after them.", "structure": {"cell": {"a": 5.725}, "sites": [["Si", "4a", 0, 0, 0], ["P", "8c", 0.3914, 0.3914, 0.3914]], "relaxed_in": "r²SCAN", "starting_structure": "a measured one from the Crystallography Open Database"}, "values": {"net_doping_per_cm3": [1e+18, 1e+19, 1e+20, 1e+21], "seebeck_coefficient_microvolt_per_K": {"300 K": [16, 16, 16, 15], "600 K": [21, 21, 24, 29], "900 K": [20, 20, 24, 39]}, "seebeck_coefficient_with_scattering_by_density_of_states_microvolt_per_K": {"300 K": [4, 5, 8, 13], "600 K": [-17, -16, -9, 21], "900 K": [-30, -30, -24, 17]}, "conductivity_over_relaxation_time_1e18_per_ohm_m_s": {"300 K": [98, 98, 100, 140], "600 K": [100, 100, 100, 140], "900 K": [110, 110, 110, 140]}, "undoped_seebeck_coefficient_microvolt_per_K": {"300 K": 16, "600 K": 21, "900 K": 20}, "undoped_seebeck_coefficient_with_scattering_by_density_of_states_microvolt_per_K": {"300 K": 4, "600 K": -17, "900 K": -30}, "undoped_conductivity_over_relaxation_time_1e18_per_ohm_m_s": {"300 K": 98, "600 K": 100, "900 K": 110}, "undoped_carriers_of_each_sign_per_cm3": {"300 K": 4.2e+20, "600 K": 4.4e+20, "900 K": 4.8e+20}, "fermi_level_below_the_valence_band_top_eV": {"300 K": [0.13, 0.13, 0.15, 0.29], "600 K": [0.13, 0.13, 0.14, 0.29], "900 K": [0.12, 0.12, 0.14, 0.28]}, "conductivity_mass_in_electron_masses": {"300 K": [0.25, 0.25, 0.25, 0.27], "600 K": [0.26, 0.26, 0.26, 0.28], "900 K": [0.27, 0.27, 0.27, 0.29]}, "seebeck_mass_in_electron_masses": {"300 K": [1.3, 1.3, 1.3, 1.0], "600 K": [1.2, 1.2, 1.2, 1.0], "900 K": [1.1, 1.1, 1.1, 1.0]}, "highest_power_factor_over_relaxation_time_1e10_W_per_m_K2_s": {"300 K": 3.1, "600 K": 11, "900 K": 21}, "doping_at_that_power_factor_per_cm3": {"300 K": 8e+20, "600 K": 1e+21, "900 K": 1e+21}, "seebeck_coefficient_at_that_power_factor_microvolt_per_K": {"300 K": 15, "600 K": 29, "900 K": 39}, "overlap_of_these_bands_eV": 0.45}, "ground_state": {"method": "r²SCAN", "program": "dft", "energy_above_hull_meV_per_atom": 14, "magnetic_order": "none"}, "notes_on_the_results": {"notes": ["The bands are r²SCAN's, corrected by a fit to HSE06's own levels at 40 k-points. Near the edges the fit misses a point that is left out of it by about 1 meV, on average.", "The bands have an overlap of 0.45 eV, against an overlap of 0.63 eV in r²SCAN with spin–orbit coupling. A narrow gap or an overlap can change much with the method, and these results with it.", "Within 0.3 eV of their top, the valence bands have maxima at a point near k = (0.38, 0, 0) (6 valleys) and at Γ (one valley, 0.07 eV lower). Here k is in the reciprocal axes of the conventional cell. Valleys with a barrier of under 15 meV between them count as one.", "If the real crystal has a gap, even HSE06 may leave it too narrow or closed, since the structure was relaxed without one, which can move the bonds that set it.", "The undoped crystal's own electrons and holes change the coefficient by 10 μV/K or more up to 10²¹ per cm³ at 300 K, up to 10²¹ at 600 K and up to 10²¹ at 900 K, and the second set's often at heavier doping and lower temperature too. Those values hang on the overlap, and on giving electrons and holes the same relaxation time.", "The undoped values hang on the overlap, and the coefficient above all on the assumption that electrons and holes have the same relaxation time. At 600 and 900 K the two sets disagree even in its sign, so the bands alone don't settle it.", "The highest power factor is sought among the dopings of 10¹⁷ to 10²¹ per cm³ that give the coefficient the carriers' own sign, and leave the Fermi level within 0.5 eV of the overlap. At 600 and 900 K it is still rising at one of those limits. At 300, 600 and 900 K its coefficient is under 100 μV/K in size, so the carriers' own conduction of heat would leave a poor thermoelectric.", "The remaining notes are on the crystal's structure and ground state.", "The crystal lies 14 meV per atom above another structure of this formula, one from the Materials Project in space group Pbam, whose strongest bonds, judged by their lengths, form layers."]}, "run_times": {"this_property": ["r²SCAN+SOC single point with band energies, 9 runs (12 atoms, 250 k-points): from 8 s (bands at 10 k-points) to 26 s (bands at 129 k-points) on 16 vCPUs (AMD EPYC), summing to 2.6 min.", "Gaussian-process model of a hybrid's correction to the bands, 3 runs: 2 to 3 s each on 4 vCPUs (AMD EPYC), summing to 8 s.", "HSE06+SOC single point with band energies, 2 runs (12 atoms, 54 k-points, light settings): 5.7 min (bands at 14 k-points) and 8.5 min (bands at 18 k-points) on 16 vCPUs (AMD EPYC).", "BoltzTraP2, band interpolation and Boltzmann transport (12 atoms, 9 bands, 583 irreducible k-points): 19 s on 4 vCPUs (AMD EPYC).", "BoltzTraP2, band interpolation and search for valleys (12 atoms, 9 bands, 583 irreducible k-points): 18 s on 4 vCPUs (AMD EPYC).", "Together these used 4.6 vCPU-hours."]}}